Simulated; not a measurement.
{"formula": "V2Fe2Co2GaAl", "space_group": "P-4m2", "property": "orbital make-up of the electronic states", "method": {"name": "r²SCAN, with Löwdin's projections of the states", "program": "our DFT code", "known_error": "In our tests on 61 crystals, our DFT code and VASP agreed within 0.05 eV on a centre and 1 point on a share nine times in ten, but another choice of orbitals often changes a share by 10 to 60% of itself, and typically moves a centre by 0.1 eV, or by 0.3 for an early metal's d and 0.7 for a metal's p."}, "notes": ["Our DFT code projects the states on free atoms' orbitals, made orthogonal by Löwdin's method, and our own script averages over energy, so counts and shares are approximate.", "A shell's centre is the mean energy of the middle 80% of its filled states, over all its element's atoms, and its marks are the means around their 10% and 90% points. Its count includes its share of the bonds, so a formally empty shell has one too.", "Energies are from the Fermi level, and states are counted down to −12 eV, or −17 for V 3d, Ga 4s, Ga 4p and Al 3p. A shell may have gaps between its marks, so its centre is a mean and needn't be a level. Weight in a distant band can pull a mark far out, and the centre too.", "Densities of states are of both spins, and are converged to about 5%, except beside narrow peaks and in dips. Those at the Fermi level are averaged over about 0.1 eV, so beside a steep edge they take in its tail.", "The rest of the states lies in shells that aren't named, such as most elements' outer s, or in no orbital, as between the atoms. Most metals' empty p shells aren't projected on, so their neighbours' counts and shares take in part of that weight.", "The remaining notes are on the crystal's structure and ground state.", "r²SCAN puts the magnetic metals Cr, Fe and Co too low in energy beside many of their compounds, so one that has been made can seem unstable, most of all where that element is among its competing phases.", "r²SCAN can give a metal moments that are too large, or that the real one lacks, and can choose the wrong order."], "caution": "The crystal's structure or ground state is in some doubt; see the notes after the results.", "values": {"filled_shells": {"V 3d": {"electrons_per_atom": 3.9, "centre_eV": -2.51, "lower_mark_eV": -4.8, "upper_mark_eV": -1.0}, "Fe 3d": {"electrons_per_atom": 6.9, "centre_eV": -2.18, "lower_mark_eV": -4.1, "upper_mark_eV": -0.9}, "Co 3d": {"electrons_per_atom": 7.8, "centre_eV": -2.63, "lower_mark_eV": -4.3, "upper_mark_eV": -1.1}, "Ga 4s": {"electrons_per_atom": 1.2, "centre_eV": -8.04, "lower_mark_eV": -9.7, "upper_mark_eV": -4.1}, "Ga 4p": {"electrons_per_atom": 2.8, "centre_eV": -3.93, "lower_mark_eV": -6.4, "upper_mark_eV": -1.5}, "Al 3p": {"electrons_per_atom": 2.7, "centre_eV": -3.76, "lower_mark_eV": -6.2, "upper_mark_eV": -1.4}}, "states_at_the_fermi_level_per_eV_per_atom": 0.35, "mean_states_per_eV_per_atom_in_ranges_from_the_fermi_level": {"−1.5 to 0 eV": 0.84, "−0.3 to 0 eV": 0.3, "0 to 0.3 eV": 0.46, "0 to 1.5 eV": 1.08}, "shares_at_the_fermi_level_percent": {"V 3d": 30, "Co 3d": 28, "Fe 3d": 26, "Al 3p": 5, "Ga 4p": 4, "the rest": 7}, "states_at_the_fermi_level_per_eV_per_atom_of_its_element": {"V 3d": 0.42, "Fe 3d": 0.36, "Co 3d": 0.4, "Ga 4s": 0.008, "Ga 4p": 0.12, "Al 3p": 0.13}}, "structure": {"cell": {"a": 4.033, "c": 5.81}, "sites": [["V", "1a", 0, 0, 0], ["V", "1c", 0.5, 0.5, 0.5], ["Fe", "2g", 0, 0.5, 0.2506], ["Co", "2g", 0, 0.5, 0.7487], ["Ga", "1b", 0.5, 0.5, 0], ["Al", "1d", 0, 0, 0.5]], "relaxed_in": "r²SCAN", "starting_structure": "a calculated one from the Open Quantum Materials Database"}, "ground_state": {"method": "r²SCAN", "program": "our DFT code", "energy_above_hull_meV_per_atom": 23, "magnetic_order": "antiferromagnetic"}, "notes_on_the_results": {"notes": ["Within 1.5 eV of the Fermi level the density of states, per eV and atom and averaged over about 0.1 eV, is highest (1.81) at +1.15 eV. Within 1.5 eV of the Fermi level it is lowest (0.28) at −0.20 eV.", "The remaining notes are on the crystal's structure and ground state.", "In its magnetic order, a distortion strains the crystal by up to 1.9%, which is averaged out in the structure that is given."]}, "run_times": {"this_property": ["Our DFT code, r²SCAN single point with density of states (16 atoms, 252 k-points, 12×12×12 k-mesh for the density of states, spin-polarised): 4.2 min on 16 vCPUs (AMD EPYC)."]}}